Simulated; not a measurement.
{"formula": "LaSc3Al8", "space_group": "R3m", "property": "plasma frequency and Fermi velocity", "method": {"name": "r²SCAN", "program": "The DFT code and BoltzTraP2 26.3.1", "known_error": "In our tests on 28 metals, its plasma frequencies missed the measured ones by 13% in the median and were mostly too high, most of all in the magnets Fe and FeSn, at 1.7 and 2.6 times the measured."}, "notes": ["BoltzTraP2 interpolated the bands from 290 irreducible k-points. The sums over the Fermi surface are at 300 K, without spin–orbit coupling. The plasma frequency is Drude's, unscreened. All electrons are taken to have one mean free path λ, which isn't calculated. Correlations that make electrons heavier are left out."], "structure": {"cell": {"a": 5.44, "c": 26.954}, "sites": [["La", "3a", 0, 0, 0], ["Sc", "3a", 0, 0, 0.1265], ["Sc", "3a", 0, 0, 0.501], ["Sc", "3a", 0, 0, 0.6218], ["Al", "3a", 0, 0, 0.3119], ["Al", "3a", 0, 0, 0.8134], ["Al", "9b", 0.1655, 0.8345, 0.3999], ["Al", "9b", 0.168, 0.832, 0.8933]], "relaxed_in": "r²SCAN", "starting_structure": "a calculated one from the Alexandria database"}, "values": {"plasma_frequency_eV": 3.1, "rms_fermi_velocity_1e5_m_per_s": 3.49, "resistivity_times_mean_free_path_1e-16_ohm_m2": 19.4, "lowest_plasma_frequency_eV": 2.68, "highest_plasma_frequency_eV": 3.29, "resistivity_times_mean_free_path_along_best_axis_1e-16_ohm_m2": 17.4, "resistivity_times_mean_free_path_along_worst_axis_1e-16_ohm_m2": 25.4}, "ground_state": {"method": "r²SCAN", "program": "dft", "energy_above_hull_meV_per_atom": 39, "magnetic_order": "none"}, "notes_on_the_results": {"notes": ["The plasma frequency is 3.29 eV in the ab plane and 2.68 along c, with a root mean square of 3.10. On their own k-mesh, these sums have 0.58 states per eV and atom at the Fermi level.", "The resistivity times λ is 17.4 × 10⁻¹⁶ Ω m² in the ab plane and 25.4 along c, with a harmonic mean of 19.4."]}, "run_times": {"this_property": ["r²SCAN single point with band energies (12 atoms, 196 k-points, bands at 48 k-points): 18 s on 4 vCPUs (AMD EPYC).", "r²SCAN single point with band energies, 4 runs (12 atoms, 196 k-points): from 12 s (bands at 98 k-points) to 18 s (bands at 320 k-points) on 16 vCPUs (AMD EPYC), summing to 61 s.", "BoltzTraP2, band interpolation and Boltzmann transport, 3 runs (12 atoms, 7 bands): from 3 s (48 irreducible k-points) to 5 s (290 irreducible k-points) on 4 vCPUs (AMD EPYC), summing to 11 s.", "Together these used 18 vCPU-minutes."]}}